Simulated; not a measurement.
{"formula": "HgZn2Se3", "space_group": "Cc", "property": "self-trapping of a carrier as a small polaron", "of": {"carrier": "electron"}, "method": {"name": "r²SCAN+rVV10 supercell at one k-point, searched from several distortions in PBEsol, with the carrier's self-interaction avoided by taking its energy from an orbital of the distorted, neutral cell and its forces from a run with a twentieth of it", "program": "VASP 6.6.1, with our DFT code for the permittivities", "known_error": "In 34 cases in oxides and halides, of which only three were free holes, it agreed with measurement on whether a carrier traps itself."}, "notes": ["A starting distortion around a single atom was calculated for Hg and Zn, and for no other element.", "Only a few of the crystal's bonds and sites were distorted, so a trap elsewhere isn't ruled out.", "The values leave out spin–orbit coupling.", "The remaining notes are on the crystal's structure and ground state.", "Without spin–orbit coupling, a narrow gap in r²SCAN+rVV10 of a compound of Sb, Te, Hg or Tl can be too wide as well as too narrow.", "With spin–orbit coupling a gap in r²SCAN+rVV10 is usually too narrow, so it needn't be nearer the real one than the gap without."], "values": {"trapping_energy_eV": 0.0}, "structure": {"cell": {"a": 7.094, "b": 12.335, "c": 7.073, "beta": 109.09}, "sites": [["Hg", "4a", 0, 0.0873, 0], ["Zn", "4a", 0.0025, 0.417, 0.0037], ["Zn", "4a", 0.0034, 0.2545, 0.5056], ["Se", "4a", 0.1055, 0.4184, 0.3698], ["Se", "4a", 0.1379, 0.2629, 0.8726], ["Se", "4a", 0.1405, 0.0947, 0.3961]], "relaxed_in": "r²SCAN+rVV10", "starting_structure": "a calculated one from the Alexandria database"}, "ground_state": {"method": "r²SCAN+rVV10", "program": "our DFT code", "energy_above_hull_meV_per_atom": 15, "magnetic_order": "none"}, "notes_on_the_results": {"notes": ["The supercell has 48 atoms, and its images lie 10.8 Å apart. In that cell, at one mean-value k-point, away from Γ, VASP relaxed four starting distortions with PBEsol, in which none bound the electron, and then the likeliest of them with r²SCAN+rVV10. In r²SCAN+rVV10, at that k-point, the undistorted cell's lowest empty orbital is 58% on Se, 24% on Hg and 18% on Zn, counting only what lies within spheres about the atoms, which would miss much of it if it is s-like.", "No self-trapped electron was found. From the likeliest starting structure it spread too far to count as localised in both functionals, even when the forces that it exerts on the atoms were artificially increased. So the trapping energy is given as 0. A large polaron, wider than the cell, isn't ruled out."]}, "run_times": {"this_property": ["Our DFT code, r²SCAN single point, 2 runs (12 atoms): 14 s (36 k-points) and 34 s (135 k-points) on 4 vCPUs (AMD EPYC).", "Our DFT code, r²SCAN single point with band energies (12 atoms, 100 k-points, bands at 150 k-points): 22 s on 16 vCPUs (AMD EPYC).", "Our DFT code, r²SCAN single point with band energies (12 atoms, 100 k-points, bands at 5 k-points): 26 s on 4 vCPUs (AMD EPYC).", "Our DFT code, r²SCAN DFPT Γ-point phonons, permittivity and Born charges with their ground state (12 atoms, 100 k-points, further k-points of its own for the field's response): 3.1 min on 16 vCPUs (AMD EPYC).", "pydefect, finite-size charge corrections: 2 s on 4 vCPUs (Intel Xeon)."]}}